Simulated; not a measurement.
{"material": "V₃Si on Ga₂AsSb(001)", "family": "semiconductors under one contact", "design": {"semiconductor": "Ga2AsSb", "face": "(001)", "contact": "V3Si"}, "name": "V₃Si on Ga₂AsSb(001)", "semiconductor": "Ga2AsSb", "semiconductor_face": "(001)", "contact": "V3Si", "contact_structure": "A15", "contact_space_group": "Pm-3n", "spin": "none, so any magnetic order is left out", "terminating_element": null, "segregated_element": null, "method": "Periodic cells of alternating semiconductor and contact, each with two interfaces and its own orientation of the contact, which takes the strain. The learned potential PET-MAD chose each cell's endings and arrangement. Our DFT code then relaxed all but the semiconductor's middle in r²SCAN (PAW, 480 eV). A barrier joins r²SCAN's Fermi level to the bulk's HSE06 band edges through the electrostatic potential in that middle, with spin–orbit coupling in the valence edge. It and the interface energy are means of the cell's two interfaces. The interface energy is against the bulk semiconductor and the strained contact, whose strain energy is the learned potential's, at the chemical potentials given, which are in the middle of any range that is left free, and against the pure element for any added atoms. That with no reservoir has each cell at the potentials that favour it least, of those that the two crystals allow with the difference between the two mixed elements held as given. A relaxation has settled once its forces are under 0.12 eV/Å and the next step promises under 0.03 eV, or once they are under 0.35 eV/Å and two steps have gained under 0.03 eV.", "check_against_measurements": {"summary": "The calculated electron barriers were compared with 84 published values, for cleanly laid metals and a few silicides on 16 semiconductors, and their difference between two semiconductors under one contact was 0.42 eV off (root mean square), or 0.38 eV without two partly finished cases. Diamond, SiC, GaN and ZnO were then set aside, as their barriers had been 0.6 to 1.2 eV off in separate checks of changing the contact, and on the other eleven it was 0.30 eV off, against 0.58 eV for predicting none, with barriers that were 0.16 eV too low on average, and nearly 0.4 eV on ZnS, ZnTe and CdTe. The difference between two contacts on one III–V crystal was worse than predicting none, and so was that between two nitrides or other such compounds on Si or Ge. On Ge, counting a later comparison, six of the seven contacts that were calculated under 0.35 eV measure 0.49 to 0.60. The ordered alloys, InAs, GaSb, AlSb, AlP, BP, BAs, BeTe, CdSe, the polar faces of CdS, compound contacts on any of these but Si and Ge, hole barriers, interface energies and the effect of changing the face are unchecked.", "properties": {"electron barrier": {"bar": "missed, with an error in a change of 0.42 eV, against a bar of 0.40 and 1.50 for predicting no change, once two partly finished cases are counted", "least_change_taken_as_resolved": "0.45 eV"}}, "failed": {"a barrier's change between two contacts on one III–V crystal": "an error in a change of 0.22 eV, against a bar of 0.40 and 0.17 for predicting no change", "a barrier's change between two nitrides or other such compounds on Si or Ge": "an error in a change of 0.36 eV, against a bar of 0.40 and 0.26 for predicting no change"}}, "notes": ["arsenic's chemical potential is against its layers as r²SCAN relaxed them, which lie much further apart than in grey arsenic", "every interface is clean and at 0 K; the search lets the outer 3 to 4 Å of each crystal mix, which for a reactive metal can take up most or all of the contact, as that may be only 11 Å thick", "the search is short and can miss the lowest arrangement, and the barriers have no image lowering or band bending", "the k-mesh is shifted to leave out the zone's centre, so states at a band's very edge aren't sampled; a negative barrier means that the Fermi level lies in the band, and its size is rough", "VASP supplied the band edges' small steps from the k-mesh to the true extrema, and the spin–orbit shift", "the two mixed elements' chemical potentials differ as the energies of formation of GaAs and GaSb do, or as nearly as the contact allows", "Ga₂AsSb is an ordered crystal, which stands for the alloy with equal parts", "a parent compound's calculated gap is 0.2 to 0.4 eV too narrow, so this crystal's is probably narrower than the real alloy's"], "caution": "Some of these results are doubtful; see the notes after them.", "electron_barrier_eV": 0.23, "hole_barrier_eV": 0.18, "hse06_band_gap_eV": 0.41, "interface_energy_J_per_m2": 1.17, "interface_energy_with_no_reservoir_J_per_m2": 1.52, "values_are": "means over the cells", "cells_without_a_result": 0, "barrier_standard_error_eV": 0.14, "barrier_standard_error_is": "from the 0.14 eV by which such a contact's cells usually scatter", "chemical_potentials_against_the_elements_eV": {"Ga": -0.2, "As": -0.63, "Sb": -0.2, "V": -0.34, "Si": -1.01}, "cells": [{"contact_face": "(100)", "contact_strains_percent": [-0.2, -0.2], "area_angstrom2": 87.2, "formula": "As25Ga41Sb20Si22V75", "electron_barrier_eV": 0.23, "hole_barrier_eV": 0.18, "interface_energy_J_per_m2": 1.17, "k_mesh": [4, 4, 1], "largest_force_eV_per_angstrom": 0.086, "relaxation_settled": true, "thickest_mixed_layer_angstrom": 1.5, "contact_atoms": 97, "contact_atoms_over_3.6_angstrom_from_the_semiconductors": 62, "structure_from_the_learned_potential": {"lattice_angstrom": [[4.176, 8.351, 0.0], [-8.351, 4.176, 0.0], [-2.08, 4.554, 38.984]], "species": ["V", "V", "V", "V", "Si", "V", "Si", "V", "As", "As", "V", "V", "V", "V", "V", "V", "V", "V", "As", "As", "As", "Ga", "Ga", "Ga", "Ga", "Ga", "Sb", "Sb", "Sb", "Sb", "Sb", "Ga", "Ga", "Ga", "Ga", "Ga", "As", "As", "As", "As", "As", "Ga", "Ga", "Ga", "Ga", "Ga", "Sb", "Sb", "Sb", "Sb", "Sb", "Ga", "Ga", "Ga", "Ga", "Ga", "As", "As", "As", "As", "As", "Ga", "Ga", "Ga", "Ga", "Ga", "Sb", "Sb", "Sb", "Sb", "Sb", "Ga", "Ga", "Ga", "Ga", "Ga", "As", "As", "As", "As", "As", "Ga", "Ga", "Ga", "Ga", "Ga", "Sb", "Sb", "Sb", "Sb", "Sb", "Ga", "Ga", "Ga", "Ga", "Ga", "Ga", "V", "As", "As", "As", "As", "As", "V", "V", "V", "V", "V", "V", "V", "V", "V", "Si", "Si", "V", "V", "V", "Si", "Si", "V", "V", "V", "V", "V", "V", "V", "V", "V", "V", "V", "V", "Si", "Si", "Si", "Si", "V", "V", "V", "V", "V", "V", "V", "V", "V", "V", "V", "V", "Si", "Si", "Si", "Si", "V", "V", "V", "V", "V", "V", "V", "V", "V", "V", "V", "V", "Si", "Si", "Si", "Si", "V", "V", "V", "V", "V", "V", "V", "V", "V", "V", "V", "V", "Si", "Si", "Si", "Si"], "cartesian_positions_angstrom": [[-4.04, 4.665, -15.402], [0.149, 2.58, -15.394], [-1.952, 8.818, -15.379], [2.228, 6.766, -15.267], [-1.987, 3.566, -14.485], [-2.025, 1.075, -14.446], [-6.098, 5.747, -14.439], [-1.98, 6.151, -14.401], [-4.004, 9.887, -14.409], [0.087, 7.767, -14.402], [-8.167, 4.195, -14.378], [-6.055, 3.096, -14.364], [-4.022, 7.217, -14.339], [0.151, 5.088, -14.315], [-4.114, 2.089, -14.336], [-6.143, 8.326, -14.279], [-3.947, 4.906, -12.998], [0.08, 2.349, -12.95], [2.792, 8.16, -12.522], [-6.502, 4.448, -12.328], [-1.397, 4.684, -12.337], [-1.959, 9.926, -12.121], [-5.797, 7.031, -12.091], [1.978, 5.67, -12.071], [-2.484, 2.192, -12.086], [-2.276, 7.338, -12.027], [-4.138, 10.298, -10.431], [-0.036, 6.356, -10.358], [-0.104, 2.151, -10.293], [-4.077, 6.288, -10.218], [-0.101, 10.436, -10.171], [-4.174, 12.449, -8.818], [-0.069, 4.272, -8.702], [-4.143, 8.408, -8.633], [0.077, 8.341, -8.609], [-4.197, 4.182, -8.604], [-6.313, 4.18, -7.313], [2.065, 4.188, -7.326], [2.158, 8.329, -7.293], [-2.101, 4.198, -7.257], [-2.053, 8.354, -7.267], [-2.089, 10.45, -5.91], [-6.276, 6.28, -5.93], [2.092, 6.249, -5.912], [-2.079, 2.081, -5.914], [-2.089, 6.279, -5.888], [-4.176, 2.088, -4.326], [-4.176, 6.264, -4.326], [-4.176, 10.439, -4.326], [0.0, 2.088, -4.326], [0.0, 6.264, -4.326], [-4.176, 4.176, -2.748], [-4.176, 8.351, -2.748], [0.0, 0.0, -2.748], [0.0, 4.176, -2.748], [0.0, 8.351, -2.748], [-6.264, 4.176, -1.374], [2.088, 4.176, -1.374], [2.088, 8.351, -1.374], [-2.088, 4.176, -1.374], [-2.088, 8.351, -1.374], [-2.088, 10.439, 0.0], [-6.264, 6.264, 0.0], [2.088, 6.264, 0.0], [-2.088, 2.088, 0.0], [-2.088, 6.264, 0.0], [-4.176, 2.088, 1.579], [-4.176, 6.264, 1.579], [-4.176, 10.439, 1.579], [0.0, 2.088, 1.579], [0.0, 6.264, 1.579], [-4.176, 4.176, 3.158], [-4.176, 8.351, 3.158], [0.0, 0.0, 3.158], [0.0, 4.176, 3.158], [0.0, 8.351, 3.158], [-6.264, 4.176, 4.531], [2.088, 4.176, 4.531], [2.088, 8.351, 4.531], [-2.088, 4.176, 4.531], [-2.088, 8.351, 4.531], [-2.036, 10.442, 5.955], [-6.167, 6.226, 5.829], [2.039, 6.322, 5.953], [-2.199, 2.08, 5.895], [-2.056, 6.256, 5.931], [0.028, 2.143, 7.26], [-4.174, 6.272, 7.53], [-0.023, 6.439, 7.59], [-4.17, 10.598, 7.577], [-0.015, 10.277, 7.667], [0.787, 4.217, 8.62], [-5.111, 8.43, 8.735], [-0.156, 0.349, 9.091], [-4.154, 4.13, 9.114], [-0.372, 8.238, 9.693], [-2.229, 1.695, 10.468], [-3.921, 10.734, 10.708], [-6.166, 4.047, 10.732], [-2.148, 4.768, 10.855], [2.019, 7.414, 10.887], [-3.95, 8.148, 10.873], [0.3, 3.408, 10.945], [0.01, 0.803, 11.598], [-4.004, 3.1, 11.663], [2.224, 4.996, 11.706], [-1.847, 7.156, 11.7], [-1.479, 2.959, 12.868], [1.742, 9.196, 12.98], [0.646, 7.068, 12.992], [-2.46, 11.298, 12.96], [-0.358, 5.05, 12.96], [-0.862, 9.228, 12.978], [3.336, 7.082, 13.04], [-5.622, 5.032, 13.018], [-3.469, 9.248, 13.049], [-4.574, 7.141, 13.084], [-3.06, 5.101, 13.079], [1.247, 2.903, 13.13], [-4.022, 2.956, 14.002], [0.126, 0.85, 14.044], [2.237, 5.028, 14.054], [-1.93, 7.148, 14.025], [-1.949, 4.52, 15.291], [-6.107, 6.595, 15.369], [0.151, 8.694, 15.309], [-4.016, 10.78, 15.326], [-4.041, 5.562, 15.35], [0.133, 3.469, 15.31], [-1.914, 9.734, 15.31], [2.231, 7.652, 15.288], [-1.944, 1.917, 15.26], [-6.12, 3.989, 15.306], [0.141, 6.074, 15.302], [-4.022, 8.177, 15.342], [-4.023, 2.945, 16.452], [0.133, 0.865, 16.45], [-1.931, 7.126, 16.464], [2.226, 5.04, 16.477], [-1.432, 2.942, 17.627], [-5.599, 5.032, 17.649], [0.666, 7.127, 17.638], [-3.502, 9.219, 17.655], [-0.38, 5.04, 17.636], [-4.554, 7.122, 17.655], [1.713, 9.222, 17.63], [-2.46, 11.303, 17.647], [-2.986, 5.032, 17.65], [1.176, 2.947, 17.654], [-0.895, 9.217, 17.651], [3.275, 7.131, 17.643], [-4.032, 2.949, 18.833], [0.143, 0.859, 18.824], [-1.941, 7.127, 18.82], [2.234, 5.039, 18.816], [-1.948, 4.516, 19.989], [-6.122, 6.6, 19.982], [0.142, 8.698, 19.997], [-4.029, 10.78, 19.983], [-4.03, 5.553, 19.991], [0.14, 3.47, 19.982], [-1.929, 9.733, 19.998], [2.236, 7.649, 19.985], [-1.949, 1.907, 19.981], [-6.119, 3.989, 19.985], [0.142, 6.082, 19.978], [-4.029, 8.169, 19.98], [-4.032, 2.948, 21.242], [0.138, 0.86, 21.216], [-1.935, 7.133, 21.173], [2.231, 5.04, 21.155], [-1.421, 2.961, 22.274], [-5.611, 5.035, 22.282], [0.68, 7.145, 22.295], [-3.494, 9.22, 22.305], [-0.377, 5.039, 22.31], [-4.572, 7.108, 22.274], [1.708, 9.212, 22.296], [-2.464, 11.281, 22.285], [-2.989, 5.036, 22.329], [1.183, 2.946, 22.312], [-0.885, 9.22, 22.366], [3.273, 7.125, 22.322]]}, "structure_relaxed_in_r2scan": {"lattice_angstrom": [[4.176, 8.351, 0.0], [-8.351, 4.176, 0.0], [-2.063, 4.553, 38.998]], "species": ["V", "V", "V", "V", "Si", "V", "Si", "V", "As", "As", "V", "V", "V", "V", "V", "V", "V", "V", "As", "As", "As", "Ga", "Ga", "Ga", "Ga", "Ga", "Sb", "Sb", "Sb", "Sb", "Sb", "Ga", "Ga", "Ga", "Ga", "Ga", "As", "As", "As", "As", "As", "Ga", "Ga", "Ga", "Ga", "Ga", "Sb", "Sb", "Sb", "Sb", "Sb", "Ga", "Ga", "Ga", "Ga", "Ga", "As", "As", "As", "As", "As", "Ga", "Ga", "Ga", "Ga", "Ga", "Sb", "Sb", "Sb", "Sb", "Sb", "Ga", "Ga", "Ga", "Ga", "Ga", "As", "As", "As", "As", "As", "Ga", "Ga", "Ga", "Ga", "Ga", "Sb", "Sb", "Sb", "Sb", "Sb", "Ga", "Ga", "Ga", "Ga", "Ga", "Ga", "V", "As", "As", "As", "As", "As", "V", "V", "V", "V", "V", "V", "V", "V", "V", "Si", "Si", "V", "V", "V", "Si", "Si", "V", "V", "V", "V", "V", "V", "V", "V", "V", "V", "V", "V", "Si", "Si", "Si", "Si", "V", "V", "V", "V", "V", "V", "V", "V", "V", "V", "V", "V", "Si", "Si", "Si", "Si", "V", "V", "V", "V", "V", "V", "V", "V", "V", "V", "V", "V", "Si", "Si", "Si", "Si", "V", "V", "V", "V", "V", "V", "V", "V", "V", "V", "V", "V", "Si", "Si", "Si", "Si"], "cartesian_positions_angstrom": [[-4.06, 4.652, -15.441], [0.133, 2.584, -15.374], [-1.971, 8.809, -15.383], [2.21, 6.764, -15.254], [-2.0, 3.601, -14.485], [-2.06, 1.109, -14.457], [-6.1, 5.744, -14.421], [-2.012, 6.184, -14.375], [-4.021, 9.877, -14.43], [0.075, 7.781, -14.428], [-8.15, 4.211, -14.378], [-6.044, 3.087, -14.381], [-4.047, 7.227, -14.345], [0.118, 5.106, -14.324], [-4.123, 2.106, -14.363], [-6.153, 8.318, -14.257], [-3.962, 4.928, -12.989], [0.072, 2.376, -12.927], [2.811, 8.217, -12.531], [-6.467, 4.405, -12.299], [-1.415, 4.71, -12.305], [-1.925, 9.935, -12.058], [-5.81, 7.041, -12.054], [1.97, 5.654, -12.062], [-2.528, 2.229, -12.099], [-2.274, 7.332, -11.979], [-4.169, 10.272, -10.437], [-0.019, 6.343, -10.336], [-0.058, 2.157, -10.286], [-4.09, 6.279, -10.216], [-0.074, 10.424, -10.147], [-4.157, 12.436, -8.833], [-0.06, 4.274, -8.684], [-4.153, 8.398, -8.622], [0.08, 8.334, -8.589], [-4.191, 4.177, -8.603], [-6.307, 4.167, -7.315], [2.064, 4.172, -7.307], [2.173, 8.328, -7.292], [-2.098, 4.193, -7.251], [-2.057, 8.343, -7.265], [-2.088, 10.443, -5.909], [-6.276, 6.263, -5.924], [2.094, 6.247, -5.91], [-2.079, 2.079, -5.912], [-2.088, 6.274, -5.885], [-4.176, 2.088, -4.326], [-4.176, 6.264, -4.326], [-4.176, 10.439, -4.326], [0.0, 2.088, -4.326], [0.0, 6.264, -4.326], [-4.176, 4.176, -2.748], [-4.176, 8.351, -2.748], [0.0, 0.0, -2.748], [0.0, 4.176, -2.748], [0.0, 8.351, -2.748], [-6.264, 4.176, -1.374], [2.088, 4.176, -1.374], [2.088, 8.351, -1.374], [-2.088, 4.176, -1.374], [-2.088, 8.351, -1.374], [-2.088, 10.439, 0.0], [-6.264, 6.264, 0.0], [2.088, 6.264, 0.0], [-2.088, 2.088, 0.0], [-2.088, 6.264, 0.0], [-4.176, 2.088, 1.579], [-4.176, 6.264, 1.579], [-4.176, 10.439, 1.579], [0.0, 2.088, 1.579], [0.0, 6.264, 1.579], [-4.176, 4.176, 3.158], [-4.176, 8.351, 3.158], [0.0, 0.0, 3.158], [0.0, 4.176, 3.158], [0.0, 8.351, 3.158], [-6.264, 4.176, 4.531], [2.088, 4.176, 4.531], [2.088, 8.351, 4.531], [-2.088, 4.176, 4.531], [-2.088, 8.351, 4.531], [-2.055, 10.445, 5.927], [-6.163, 6.222, 5.831], [2.045, 6.323, 5.954], [-2.193, 2.084, 5.893], [-2.063, 6.26, 5.935], [0.037, 2.161, 7.257], [-4.175, 6.257, 7.548], [-0.026, 6.472, 7.573], [-4.165, 10.613, 7.584], [-0.046, 10.245, 7.592], [0.759, 4.248, 8.624], [-5.138, 8.443, 8.731], [-0.227, 0.354, 9.075], [-4.179, 4.061, 9.077], [-0.363, 8.302, 9.668], [-2.234, 1.665, 10.463], [-3.914, 10.739, 10.752], [-6.172, 4.05, 10.719], [-2.08, 4.762, 10.861], [1.995, 7.432, 10.891], [-3.924, 8.148, 10.845], [0.274, 3.405, 10.942], [0.007, 0.783, 11.59], [-3.982, 3.156, 11.623], [2.228, 5.004, 11.686], [-1.828, 7.183, 11.696], [-1.478, 2.972, 12.91], [1.744, 9.183, 13.001], [0.645, 7.048, 13.026], [-2.464, 11.308, 12.958], [-0.333, 5.064, 12.967], [-0.858, 9.229, 12.997], [3.344, 7.074, 13.06], [-5.608, 5.047, 13.01], [-3.472, 9.246, 13.033], [-4.555, 7.136, 13.057], [-3.044, 5.108, 13.086], [1.255, 2.907, 13.118], [-4.002, 2.955, 14.004], [0.138, 0.854, 14.036], [2.248, 5.018, 14.059], [-1.93, 7.15, 14.044], [-1.936, 4.509, 15.277], [-6.113, 6.601, 15.346], [0.144, 8.69, 15.301], [-4.018, 10.778, 15.316], [-4.028, 5.541, 15.333], [0.14, 3.462, 15.302], [-1.907, 9.73, 15.313], [2.237, 7.651, 15.283], [-1.938, 1.909, 15.275], [-6.114, 3.989, 15.315], [0.149, 6.071, 15.331], [-4.019, 8.172, 15.354], [-4.022, 2.942, 16.468], [0.138, 0.855, 16.464], [-1.932, 7.13, 16.485], [2.238, 5.026, 16.493], [-1.427, 2.943, 17.633], [-5.591, 5.027, 17.65], [0.669, 7.129, 17.658], [-3.498, 9.222, 17.659], [-0.372, 5.033, 17.654], [-4.546, 7.113, 17.664], [1.71, 9.214, 17.629], [-2.461, 11.292, 17.653], [-2.979, 5.031, 17.651], [1.184, 2.938, 17.657], [-0.89, 9.216, 17.662], [3.278, 7.126, 17.651], [-4.024, 2.952, 18.815], [0.148, 0.856, 18.816], [-1.934, 7.125, 18.826], [2.231, 5.028, 18.814], [-1.946, 4.513, 20.001], [-6.107, 6.59, 19.983], [0.143, 8.695, 20.015], [-4.019, 10.777, 19.995], [-4.022, 5.545, 20.007], [0.13, 3.475, 19.982], [-1.934, 9.728, 20.018], [2.232, 7.648, 20.008], [-1.948, 1.905, 19.969], [-6.109, 3.984, 19.978], [0.143, 6.08, 19.996], [-4.021, 8.163, 19.992], [-4.023, 2.94, 21.235], [0.138, 0.851, 21.188], [-1.927, 7.131, 21.18], [2.239, 5.043, 21.151], [-1.411, 2.951, 22.299], [-5.604, 5.032, 22.295], [0.684, 7.133, 22.324], [-3.494, 9.221, 22.328], [-0.372, 5.034, 22.358], [-4.557, 7.11, 22.304], [1.707, 9.219, 22.301], [-2.459, 11.288, 22.293], [-2.988, 5.027, 22.332], [1.187, 2.934, 22.286], [-0.882, 9.223, 22.375], [3.283, 7.129, 22.323]]}}], "notes_on_the_results": {"notes": ["in cell 1 the two interfaces together are rich in the semiconductor's anions, as the search could choose among a face's endings and add atoms; a real contact with fewer to draw on could have another barrier", "in its cell the two crystals have mixed, so the interface isn't abrupt: the barrier there is that of the mixed layer found, and not of the contact's own crystal and face, and the interface energy includes the heat of that reaction, as far as this thin cell and short search let it go", "the search could add or remove atoms at the chemical potentials given, as if from a reservoir, and the interface energy includes what that gained; had the two crystals been their only source, with pure elements left over or the alloy's proportions shifted, the same cells would give 1.52 J/m², or less if those elements reacted in turn", "along (001) this ordered alloy is a stack of pure planes, and the search tried only three of each face's four endings, so which parent compound's layer meets the contact, and a surplus of up to a plane, may come from that limit or from only a slight preference"]}, "run_times": ["structure search with the learned potential PET-MAD (183 atoms): 658 s on 16 vCPUs (Intel Xeon).", "r²SCAN relaxation in our DFT code (183 atoms): 248 s on 16 vCPUs (AMD EPYC).", "r²SCAN single point in our DFT code (183 atoms): 735 s on 60 vCPUs (AMD EPYC)."]}